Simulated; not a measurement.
{"formula": "C7H2N4O4", "space_group": "P2_1/c", "property": "effective masses", "method": {"name": "r²SCAN+rVV10 without spin–orbit coupling or phonons, as the bare bands' conductivity masses, averaged over each edge's carriers at 300 K", "program": "The DFT code and BoltzTraP2 26.3.1"}, "notes": ["A carrier's mass is the harmonic mean over directions.", "The distance to the next band is the least at one k-point, among the states within 0.1 eV of the edge.", "Coordinates of k are in the reciprocal axes of the conventional cell."], "caution": "Some of these results are doubtful; see the notes after them.", "structure": {"cell": {"a": 9.775, "b": 8.107, "c": 10.498, "beta": 113.23}, "sites": [["C", "4e", 0.1135, 0.139, 0.4274], ["C", "4e", 0.1722, 0.6257, 0.8501], ["C", "4e", 0.1818, 0.0498, 0.3515], ["C", "4e", 0.2344, 0.7187, 0.7784], ["C", "4e", 0.2506, 0.1335, 0.2783], ["C", "4e", 0.3082, 0.6401, 0.7021], ["C", "4e", 0.311, 0.0351, 0.2045], ["H", "4e", 0.1137, 0.6863, 0.9058], ["H", "4e", 0.2568, 0.2668, 0.2762], ["O", "4e", 0.149, 0.5397, 0.3365], ["O", "4e", 0.2888, 0.5271, 0.2192], ["O", "4e", 0.4106, 0.2141, 0.0855], ["O", "4e", 0.4227, 0.567, 0.5746], ["N", "4e", 0.0532, 0.2086, 0.4864], ["N", "4e", 0.2229, 0.6044, 0.2786], ["N", "4e", 0.3756, 0.7003, 0.6253], ["N", "4e", 0.3808, 0.0832, 0.123]], "relaxed_in": "r²SCAN+rVV10", "starting_structure": "a measured one from the Crystallography Open Database"}, "values": {"electron_mass_mₑ": 3.0, "electron_masses_by_direction_mₑ": {"at 10° from c": 1.6, "along b": 4.2, "at 10° from the normal to the bc plane": 6.7}, "electron_density_of_states_mass_mₑ": 3.2, "effective_density_of_conduction_states_at_300_K_per_cm3": 1.4e+20, "conduction_bottom_at": "Γ", "distance_to_the_next_conduction_band_eV": 0.08, "hole_mass_mₑ": 4.2, "hole_masses_by_direction_mₑ": {"at 3° from c": 2.9, "along b": 3.2, "at 3° from the normal to the bc plane": 17}, "hole_density_of_states_mass_mₑ": 6.7, "effective_density_of_valence_states_at_300_K_per_cm3": 4.4e+20, "valence_top_at": "near k = (0, 0.33, 0)", "distance_to_the_next_valence_band_eV": 0.0}, "ground_state": {"method": "r²SCAN+rVV10", "program": "dft", "energy_above_hull_meV_per_atom": 708, "magnetic_order": "none"}, "notes_on_the_results": {"notes": ["The remaining notes are on the crystal's structure and ground state.", "Its volume ends 6% smaller than in the measured structure from which it began. The calculation leaves out thermal and zero-point expansion.", "In our tests on crystals of molecules, so narrow a gap in r²SCAN+rVV10 was typically 25 to 40% narrower than HSE06's, which may itself be too narrow."], "on_the_method": {"known_error": "We have no test on crystals of molecules or on bands as narrow as its holes', whose masses depend strongly on the functional, and whose real carriers often hop as small polarons."}}, "run_times": {"this_property": ["r²SCAN+rVV10 single point with band energies, 6 runs (68 atoms, 18 k-points): from 18 s (bands at 26 k-points) to 2.1 min (bands at 320 k-points) on 16 vCPUs (Intel Xeon), summing to 6.8 min.", "BoltzTraP2, band interpolation and Boltzmann transport (68 atoms, 8 bands, 442 irreducible k-points): 8 s on 4 vCPUs (Intel Xeon).", "Together these used 1.8 vCPU-hours."]}}